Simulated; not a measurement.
{"material": "amorphous Si₅₆Li₂₉Y₁₅ oxide", "nominal_atomic_percent": {"Li": 11.65, "O": 59.84, "Si": 22.49, "Y": 6.02}, "how_its_cells_were_made": "The learned potential PET-MAD-S 1.6 cooled 6 melts of about 102 atoms (starting temperature 3800 to 4300 K) at 110 to 120 K/ps, with its pressure corrected to DFT's, to 45% of their starting temperature, and then to 300 K in a few ps. VASP, in r²SCAN+rVV10 without spin, then relaxed each glass's atoms and volume at 0 K. Springs kept the hot anions from pairing. So fast a quench leaves more disorder than a real glass has, and the composition may really crystallise or unmix.", "cell": "Number 5 of 6. One cell's values scatter about the glass's.", "atoms_in_the_cell": {"Li": 11, "O": 60, "Si": 22, "Y": 7}, "structure": {"method": "A learned potential's quench, last relaxed in r²SCAN+rVV10 by our DFT code.", "cubic_cell_side_angstrom": 10.736, "positions_angstrom": {"Li": [[1.44, 5.19, 1.93], [6.74, 9.58, 1.16], [10.55, 3.22, 3.07], [6.43, 0.91, 2.74], [4.08, 8.0, 2.15], [10.62, 1.12, 8.64], [2.03, 9.35, 4.17], [4.02, 0.18, 2.55], [4.13, 4.76, 6.88], [5.83, 5.43, 3.51], [3.83, 3.05, 1.86]], "O": [[4.72, 6.6, 0.9], [4.21, 1.22, 4.2], [7.53, 4.71, 4.1], [8.39, 5.83, 8.24], [7.15, 9.59, 7.1], [9.78, 6.38, 0.42], [0.65, 9.64, 0.03], [9.04, 2.48, 4.42], [8.14, 2.79, 1.0], [4.12, 6.52, 5.86], [3.06, 8.98, 0.89], [7.08, 10.0, 4.5], [6.41, 6.97, 6.95], [5.99, 4.56, 7.89], [0.25, 7.55, 9.17], [8.71, 0.45, 5.94], [1.74, 6.49, 0.41], [0.28, 0.68, 4.77], [6.38, 2.35, 4.66], [4.62, 3.9, 3.33], [3.71, 0.97, 9.91], [3.04, 5.89, 8.6], [4.24, 8.43, 7.71], [2.11, 0.54, 1.68], [6.01, 2.21, 10.09], [3.13, 7.84, 3.7], [10.39, 1.58, 1.78], [5.0, 1.3, 1.5], [1.14, 1.79, 10.39], [9.03, 0.93, 10.2], [10.59, 5.34, 3.22], [6.0, 10.35, 10.32], [8.34, 8.68, 10.7], [0.56, 4.97, 9.41], [6.39, 4.54, 0.22], [8.19, 0.29, 1.99], [5.43, 9.37, 2.64], [1.83, 5.86, 4.96], [10.12, 9.96, 8.41], [9.15, 8.66, 5.17], [5.13, 8.86, 5.37], [0.89, 3.42, 4.67], [1.81, 1.38, 8.06], [7.95, 3.31, 9.04], [2.16, 8.31, 6.05], [6.25, 1.74, 7.52], [2.03, 9.25, 8.59], [4.08, 3.09, 5.9], [7.33, 6.66, 1.24], [9.12, 8.03, 2.44], [1.53, 4.1, 7.27], [0.91, 9.3, 2.64], [6.64, 7.29, 3.98], [2.89, 3.44, 9.45], [7.88, 3.54, 6.48], [6.12, 6.69, 9.5], [10.06, 5.44, 5.71], [1.78, 3.22, 1.84], [3.3, 10.65, 6.53], [10.31, 2.26, 6.87]], "Si": [[2.07, 4.63, 8.68], [9.86, 1.52, 5.53], [7.16, 3.21, 10.51], [5.15, 0.95, 10.69], [2.46, 1.86, 9.41], [6.89, 3.17, 7.75], [8.11, 9.7, 5.82], [7.69, 3.32, 4.85], [0.51, 4.98, 4.66], [8.93, 1.34, 0.99], [8.71, 7.49, 0.96], [6.83, 5.99, 8.18], [4.71, 2.77, 4.43], [6.06, 8.77, 3.96], [6.13, 6.12, 0.32], [5.06, 7.68, 6.5], [2.86, 9.26, 7.19], [2.79, 7.11, 5.05], [1.7, 9.7, 1.28], [0.4, 6.38, 10.29], [1.22, 1.86, 1.27], [0.49, 9.15, 9.2]], "Y": [[1.99, 2.14, 6.06], [9.75, 10.0, 3.29], [5.38, 0.46, 6.05], [9.91, 4.38, 7.58], [8.78, 6.56, 4.14], [3.47, 7.47, 10.05], [7.94, 10.1, 9.17]]}}, "density": {"method": "The volume that VASP's r²SCAN+rVV10 gave after the learned potential's quench.", "known_error": "It was 4% from the measured density (root mean square) in 45 oxide glasses and dense films.", "g_per_cm3": 3.05}, "thermal_conductivity": {"method": "Calculated by the harmonic theory of Allen and Feldman, in r²SCAN+rVV10 without spin, by our plane-wave PAW DFT code. That relaxed the cell's atoms again at its volume, to 0.003 eV/Å, and found its force constants by perturbation theory, at 500 eV and Γ. They were interpolated to 4×4×4 wavevectors, with the long-ranged forces of the Born charges. A mode's diffusivity sums its couplings to the others by the heat flux, and we gave that sum's delta function a Gaussian's standard deviation of 1.3 meV, which is four spacings of the lower half of the modes. The modes have Bose–Einstein statistics, and the structure is frozen at every temperature. Anharmonicity, the long free paths of sound waves, any electrons' heat and a film's interfaces are left out.", "known_error": "It usually reads low, and it failed its check on films. For about 55 bulk oxide glasses at room temperature, it gave a median 0.8 of the measured value, and 0.65 to 1.1 for eight in ten. About a quarter of those were measured as diffusivities, which we multiplied by our own heat capacities. For 19 oxide and nitride films the median was 0.8 too, but that range was 0.5 to 1.6, and it predicted the changes between one laboratory's films no better than assuming none. In–Zn and In–Ga–Zn oxides read 0.45 to 0.75, and no oxide of Hf or Zr could be checked. Other temperatures are nearly unchecked, and the cold values can be much lower still, as Si₃N₄'s was at 100 K.", "at_300_k_w_per_m_k": 0.815, "along_x_y_and_z_at_300_k_w_per_m_k": [0.831, 0.858, 0.755], "by_temperature_w_per_m_k": {"100 K": 0.407, "150 K": 0.567, "200 K": 0.678, "250 K": 0.757, "300 K": 0.815, "400 K": 0.891, "500 K": 0.938, "600 K": 0.968}}, "dielectric_response": {"method": "Perturbation theory in r²SCAN+rVV10 by our DFT code, on a shifted 2×2×2 mesh, with the ions' part from the harmonic modes at Γ. One soft mode can dominate that part in a cell.", "known_error": "These weren't themselves checked against measurements. In 356 oxide cells both constants were a median 2% above those of a method in VASP, whose static constant erred by about 25% against measured oxides. That one was 1.6 to 1.8 times too high for five of nine films with much La or Zr, and only 0.4 to 0.6 of the four highest measured constants, those of Nb₂O₅, SrTa₂O₆, LaLuO₃ and a bismuth borate.", "electronic_dielectric_constant": 2.68, "static_dielectric_constant": 8.67, "mean_born_charges_e": {"Li": 1.1, "O": -1.76, "Si": 3.12, "Y": 3.6}}, "run_times": ["r²SCAN+rVV10 relaxation, perturbation theory with a field and Allen–Feldman sums in our DFT code (100 atoms): 468 s on 16 vCPUs (AMD EPYC)."]}